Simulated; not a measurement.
{"formula": "YPO4", "space_group": "I4_1/amd", "property": "surface energy and band edges", "of": {"face": "(1 0 1)", "termination": "Y, with 2 O at 0.41 Å beneath it as cut"}, "method": {"name": "r²SCAN on a slab, with HSE06 for the band edges that are marked so", "program": "dft", "known_error": "In our tests on ten faces, ionisation energies were on average 0.4 eV off in HSE06 and 0.8 in r²SCAN, and up to 1.1 and 1.7 too low (MgO), and seven faces' affinities 0.3 and 0.4 eV off on average, and up to 0.9 and 1.2; the surface energy is untested."}, "notes": ["The band edges are the crystal's own, and leave out the face's states in the gap.", "The cut breaks 19.0 Y–O (2.31 to 2.38 Å) bonds per nm², for the two new faces together.", "The slab is bare and stoichiometric. A learned potential (PET-OMat) chose its cut and starting positions, from which r²SCAN relaxed it, with its middle held. A reconstruction may have been missed.", "The remaining notes are on the crystal's structure and ground state.", "The gap in r²SCAN is typically 20 to 30% too narrow, by our tests."], "caution": "Some of these results are doubtful; see the notes after them.", "structure": {"origin_choice": 2, "cell": {"a": 6.904, "c": 6.026}, "sites": [["Y", "4a", 0, 0.75, 0.125], ["P", "4b", 0, 0.25, 0.375], ["O", "16h", 0, 0.0754, 0.2157]], "relaxed_in": "r²SCAN", "starting_structure": "a measured one from the Crystallography Open Database", "slab": {"atoms": 60, "thickness_A": 22.7, "surface_cell": {"a": 5.74, "b": 5.74, "gamma": 106.0}}}, "values": {"surface_energy_J_per_m2": 1.3, "ionisation_energy_eV": 5.52, "electron_affinity_eV": -1.07, "ionisation_energy_hse06_eV": 6.31, "electron_affinity_hse06_eV": -1.52, "filled_surface_states_above_valence_top_eV": 0.38, "tensile_surface_stress_averaged_over_directions_N_per_m": 1.0, "outer_atoms_move_out_from_slab_middle_A": {"Y": -0.28}}, "ground_state": {"method": "r²SCAN", "program": "dft", "energy_above_hull_meV_per_atom": 0, "magnetic_order": "none"}, "notes_on_the_results": {"notes": ["The slab's lowest empty level lies 1.7 eV below the crystal's conduction band. It isn't counted as a state of the face, since it is bound by under 0.7 eV, if at all, and so probably spreads into the vacuum.", "The gap is wider than any in our tests, so the band edges may be off by more than in those.", "The remaining notes are on the crystal's structure and ground state.", "Learned potentials relaxed some other structures of this formula and put them higher, and DFT didn't calculate them, so one may still be lower."]}, "run_times": {"this_property": ["The learned potential PET-OMat, first guess at the structure, which DFT may not use (12 atoms): 11 s on 4 vCPUs (AMD EPYC).", "The learned potential PET-OMat, screening and relaxations of candidate slabs, 3 runs (at most 128 atoms): from 67 s (1 face) to 11 min (14 faces) on 16 vCPUs, summing to 14 min.", "r²SCAN relaxation in a fixed cell, 6 runs (9 k-points, cell with vacuum): from 12 s (36 atoms, 5 steps) to 20 s (60 atoms, 5 steps) on 16 vCPUs (AMD EPYC), summing to 97 s.", "r²SCAN single point, 7 runs: from 8 s (12 atoms, 80 k-points) to 28 s (36 atoms, 9 k-points, cell with vacuum) on 4 vCPUs (AMD EPYC), summing to 2.0 min.", "r²SCAN single point, 5 runs (cell with vacuum): from 14 s (36 atoms, 16 k-points) to 64 s (60 atoms, 16 k-points) on 16 vCPUs, summing to 2.1 min.", "r²SCAN single point with band energies, 3 runs (60 atoms, cell with vacuum): from 41 s (16 k-points, bands at 24 k-points) to 66 s (12 k-points, bands at 16 k-points) on 16 vCPUs, summing to 2.5 min.", "r²SCAN single point with band energies, 2 runs (12 atoms, bands at 1 k-point): 4 s (32 k-points) and 5 s (45 k-points) on 4 vCPUs (AMD EPYC).", "HSE06 single point with band energies (12 atoms, 32 k-points, bands at 3 k-points): 7 s on 16 vCPUs (AMD EPYC).", "HSE06 single point, 3 runs (36 atoms, cell with vacuum): from 2.4 min (4 k-points) to 3.9 min (9 k-points) on 16 vCPUs (AMD EPYC), summing to 9.0 min.", "Together these used 7.9 vCPU-hours.", "These runs were for 3 cuts of its faces together."]}}